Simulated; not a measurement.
{"formula": "La6RuRhIr2", "space_group": "R3", "property": "orbital make-up of the electronic states", "method": {"name": "r²SCAN, with Löwdin's projections of the states", "program": "our DFT code", "known_error": "In our tests on 61 crystals, our DFT code and VASP agreed within 0.05 eV on a centre and 1 point on a share nine times in ten, but another choice of orbitals often changes a share by 10 to 60% of itself, and typically moves a centre by 0.1 eV, or by 0.3 for an early metal's d and 0.7 for a metal's p."}, "notes": ["Our DFT code projects the states on free atoms' orbitals, made orthogonal by Löwdin's method, and our own script averages over energy, so counts and shares are approximate.", "A shell's centre is the mean energy of the middle 80% of its filled states, over all its element's atoms, and its marks are the means around their 10% and 90% points. Its count includes its share of the bonds, so a formally empty shell has one too.", "Energies are from the Fermi level, and states are counted down to −12 eV, or −17 for La 5d. A shell may have gaps between its marks, so its centre is a mean and needn't be a level. Weight in a distant band can pull a mark far out, and the centre too.", "Densities of states are of both spins, and are converged to about 5%, except beside narrow peaks and in dips. Those at the Fermi level are averaged over about 0.1 eV, so beside a steep edge they take in its tail.", "The rest of the states lies in shells that aren't named, such as most elements' outer s, or in no orbital, as between the atoms. Most metals' empty p shells aren't projected on, so their neighbours' counts and shares take in part of that weight.", "The d shell of La is wide enough to take in part of the neighbours' states, so its weight in the filled states and at the Fermi level can be too high.", "The f shell of La is empty in the free atom, so its count is mixed in from other states, and its weight in the filled states and at the Fermi level depends much on the projection.", "These states are calculated without spin–orbit coupling, which would split Ir 5d."], "structure": {"cell": {"a": 7.222, "c": 19.573}, "sites": [["La", "9b", -0.0029, 0.6621, 0], ["La", "9b", -0.0003, 0.33, 0.5015], ["Ru", "3a", 0, 0, 0.5882], ["Rh", "3a", 0, 0, 0.0863], ["Ir", "3a", 0, 0, 0.2483], ["Ir", "3a", 0, 0, 0.7503]], "relaxed_in": "r²SCAN", "starting_structure": "a calculated one from the Alexandria database"}, "values": {"filled_shells": {"La 5d": {"electrons_per_atom": 2.1, "centre_eV": -2.09, "lower_mark_eV": -3.5, "upper_mark_eV": -0.4}, "La 4f": {"electrons_per_atom": 0.2, "centre_eV": -1.95, "lower_mark_eV": -3.1, "upper_mark_eV": -0.6}, "Ru 4d": {"electrons_per_atom": 7.5, "centre_eV": -1.73, "lower_mark_eV": -2.9, "upper_mark_eV": -1.2}, "Rh 4d": {"electrons_per_atom": 8.4, "centre_eV": -2.37, "lower_mark_eV": -3.3, "upper_mark_eV": -1.6}, "Ir 5d": {"electrons_per_atom": 8.0, "centre_eV": -2.6, "lower_mark_eV": -3.3, "upper_mark_eV": -1.7}}, "states_at_the_fermi_level_per_eV_per_atom": 0.5, "mean_states_per_eV_per_atom_in_ranges_from_the_fermi_level": {"−1.5 to 0 eV": 0.76, "−0.3 to 0 eV": 0.52, "0 to 0.3 eV": 0.48, "0 to 1.5 eV": 1.07}, "shares_at_the_fermi_level_percent": {"La 5d": 57, "La 4f": 6, "Ir 5d": 5, "Ru 4d": 5, "Rh 4d": 3, "the rest": 24}, "states_at_the_fermi_level_per_eV_per_atom_of_its_element": {"La 5d": 0.47, "La 4f": 0.049, "Ru 4d": 0.25, "Rh 4d": 0.15, "Ir 5d": 0.13}}, "ground_state": {"method": "r²SCAN", "program": "our DFT code", "energy_above_hull_meV_per_atom": 36, "magnetic_order": "none"}, "notes_on_the_results": {"notes": ["Within 1.5 eV of the Fermi level the density of states, per eV and atom and averaged over about 0.1 eV, is highest (2.00) at +1.45 eV. Within 1.5 eV of the Fermi level it is lowest (0.42) at +0.25 eV."]}, "run_times": {"this_property": ["Our DFT code, r²SCAN single point with density of states (10 atoms, 6×6×6 k-mesh, 11×11×11 k-mesh for the density of states): 2.1 min on 16 vCPUs (AMD EPYC)."]}}